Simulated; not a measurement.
{"formula": "BaMgZn2Si2", "space_group": "P-3m1", "property": "relaxed structure and formation energy", "method": {"name": "r²SCAN", "program": "dft", "known_error": "On alloys and other crystals with few anions or none in our tests, it missed measured formation enthalpies by 0.05 eV per atom and volumes by 1.5% on average. Its competing phases and elements may have used any of our builds. Put on one zero, their energies agreed within 0.13 meV per atom in nine of ten, but about one magnetic run in fifty ended in another state."}, "notes": ["A learned potential took the relaxation's first steps, and DFT finished it. No distortion of lower symmetry was looked for, except any that an order of spins or orbitals brings, so the crystal may be unstable against one.", "The hull is built from a list of measured and predicted phases of these elements, in the same method. Most of those were relaxed by a learned potential and then loosely by DFT, which in a few left the potential's cell as it was.", "The states at the Fermi level are averaged over about 0.1 eV.", "Our list of phases has no other structure of this formula, so none was compared."], "structure": {"cell": {"a": 4.252, "c": 8.154}, "sites": [["Ba", "1a", 0, 0, 0], ["Mg", "1b", 0, 0, 0.5], ["Zn", "2d", "1/3", "2/3", 0.3221], ["Si", "2d", "1/3", "2/3", 0.7151]], "relaxed_in": "r²SCAN", "before_relaxation": {"source": "a calculated one from the Alexandria database", "space_group": "P-3m1", "cell": {"a": 4.338, "c": 7.922}, "sites": [["Ba", "1a", 0, 0, 0], ["Mg", "1b", 0, 0, 0.5], ["Zn", "2d", "1/3", "2/3", 0.3275], ["Si", "2d", "1/3", "2/3", 0.7093]]}}, "values": {"formation_energy_eV_per_atom": -0.288, "energy_above_hull_meV_per_atom": 52, "cohesive_energy_eV_per_atom": 2.96, "band_gap_eV": 0.0, "states_at_fermi_level_per_eV_per_atom": 0.17, "unenhanced_sommerfeld_coefficient_mJ_per_K2_per_mol_of_atoms": 0.39, "density_g_per_cm3": 4.53, "volume_Å3_per_atom": 21.28, "magnetic_order": "none", "dimensions_of_bonding": 3, "is_polar": false, "nearest_neighbours_Å": {"Zn–Si": 2.47, "Mg–Zn": 2.85, "Ba–Si": 3.38}, "neighbours": {"Ba": "6 Si at 3.38 Å and 6 Zn at 3.60 Å", "Mg": "6 Zn at 2.85 Å and 6 Si at 3.02 Å", "Zn": "4 Si (3 at 2.47 and 1 at 3.20 Å), 3 Mg at 2.85 Å and 3 Ba at 3.60 Å", "Si": "4 Zn (3 at 2.47 and 1 at 3.20 Å), 3 Mg at 3.02 Å and 3 Ba at 3.38 Å"}, "shortest_distances_of_other_pairs_Å": {"Zn–Zn": 3.8}, "lowest_mixture_of_other_formulas": [{"formula": "BaZn2Si2", "space_group": "I4/mmm", "share_of_atoms": 0.392, "formation_energy_eV_per_atom": -0.352, "structure_is_from": "the Materials Project"}, {"formula": "BaMg4Si3", "space_group": "P4/mmm", "share_of_atoms": 0.333, "formation_energy_eV_per_atom": -0.339, "structure_is_from": "the Materials Project"}, {"formula": "BaZn13", "space_group": "Fm-3c", "share_of_atoms": 0.172, "formation_energy_eV_per_atom": -0.216, "structure_is_from": "the Materials Project"}, {"formula": "Ba2ZnSi3", "space_group": "Fmmm", "share_of_atoms": 0.103, "formation_energy_eV_per_atom": -0.501, "structure_is_from": "Alexandria"}], "energy_above_that_mixture_meV_per_atom": 52}, "notes_on_the_results": {"notes": ["The formation energy is relative to bcc Ba, hcp Mg, hcp Zn and diamond Si.", "No lower state came from starting with parallel spins.", "It has no gap, as the valence and conduction bands overlap, by at least 0.68 eV."]}, "run_times": {"relaxation_and_ground_state": ["The learned potential PET-MAD, first guess at the structure, which DFT may not use (6 atoms): 12 s on 4 vCPUs (AMD EPYC).", "r²SCAN single point, 5 runs (6 atoms): from 7 s (81 k-points, spin-polarised) to 14 s (882 k-points) on 4 vCPUs (AMD EPYC), summing to 50 s.", "r²SCAN relaxation (6 atoms, 375 k-points, 6 steps): 19 s on 4 vCPUs (AMD EPYC).", "r²SCAN single point with band energies, 3 runs (6 atoms, 405 k-points): from 11 s (bands at 30 k-points) to 15 s (bands at 212 k-points) on 4 vCPUs (AMD EPYC), summing to 39 s.", "r²SCAN single point with band energies (6 atoms, 405 k-points, bands at 717 k-points): 12 s on 16 vCPUs (AMD EPYC).", "Together these used 11 vCPU-minutes."]}}